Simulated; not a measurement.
{"material": "amorphous Zr₄₈Ta₂₉Al₁₈Si₅ oxide", "nominal_atomic_percent": {"Al": 5.89, "O": 67.27, "Si": 1.64, "Ta": 9.49, "Zr": 15.71}, "how_its_cells_were_made": "The learned potential PET-MAD-S 1.6 cooled 6 melts of about 102 atoms (starting temperature 4100 to 4500 K) at 90 to 99 K/ps, with its pressure corrected to DFT's, to 45% of their starting temperature, and then to 300 K in a few ps. VASP, in r²SCAN+rVV10 without spin, then relaxed each glass's atoms and volume at 0 K. Springs kept the hot anions from pairing. So fast a quench leaves more disorder than a real glass has, and the composition may really crystallise or unmix.", "cell": "Number 3 of 6. One cell's values scatter about the glass's.", "atoms_in_the_cell": {"Al": 6, "O": 70, "Si": 2, "Ta": 10, "Zr": 16}, "structure": {"method": "A learned potential's quench, last relaxed in r²SCAN+rVV10 by our DFT code.", "cubic_cell_side_angstrom": 10.935, "positions_angstrom": {"Al": [[0.86, 3.7, 6.85], [5.34, 3.29, 6.01], [1.76, 0.18, 0.93], [4.07, 0.75, 5.85], [9.5, 2.22, 10.19], [8.09, 7.81, 2.43]], "O": [[1.62, 4.23, 0.99], [7.35, 9.49, 4.51], [3.32, 6.18, 4.07], [9.54, 10.85, 4.25], [9.22, 10.63, 0.78], [0.41, 10.13, 5.84], [7.15, 4.44, 0.95], [0.09, 9.71, 8.4], [0.2, 6.39, 2.57], [10.86, 8.47, 0.17], [0.72, 10.37, 2.13], [6.68, 10.66, 7.2], [5.81, 5.86, 3.07], [0.97, 2.52, 5.59], [5.08, 3.86, 7.68], [4.82, 1.38, 7.51], [1.15, 4.43, 3.74], [4.08, 8.94, 4.19], [3.88, 5.99, 8.11], [5.41, 4.85, 5.24], [3.82, 3.77, 3.25], [4.77, 7.85, 10.9], [6.63, 3.46, 3.4], [7.82, 1.24, 3.08], [8.63, 3.71, 9.61], [1.5, 5.24, 6.28], [2.78, 0.54, 4.42], [0.19, 2.81, 10.25], [2.28, 7.76, 6.1], [8.38, 7.57, 6.5], [2.25, 7.94, 1.55], [8.44, 9.13, 9.44], [5.75, 0.03, 9.69], [3.0, 10.02, 0.1], [8.02, 6.84, 0.96], [4.19, 5.45, 1.12], [2.24, 6.24, 10.14], [7.12, 1.99, 8.6], [8.92, 9.97, 6.55], [9.16, 4.28, 2.88], [8.87, 2.2, 0.94], [8.77, 6.44, 9.08], [1.99, 3.68, 8.27], [5.99, 7.57, 7.77], [3.29, 1.19, 9.5], [9.53, 8.76, 2.71], [2.51, 8.54, 8.94], [0.79, 0.1, 10.43], [10.25, 3.91, 7.65], [0.31, 6.11, 8.48], [5.52, 0.3, 4.83], [3.13, 10.46, 6.82], [9.22, 1.56, 6.43], [8.91, 4.65, 5.68], [6.91, 2.48, 5.89], [5.5, 2.23, 1.04], [2.89, 1.5, 1.3], [0.27, 2.32, 2.63], [10.61, 7.06, 5.69], [8.33, 6.92, 3.92], [1.09, 1.11, 7.76], [0.98, 8.42, 3.92], [3.76, 2.54, 5.66], [9.53, 0.78, 9.11], [5.22, 10.62, 2.01], [7.33, 5.02, 7.47], [4.05, 3.6, 10.1], [6.33, 5.79, 10.01], [10.17, 5.14, 0.41], [6.39, 8.29, 2.32]], "Si": [[6.14, 0.78, 8.3], [4.55, 5.18, 3.86]], "Ta": [[8.4, 5.4, 10.55], [0.0, 4.29, 2.25], [10.48, 0.25, 7.17], [7.17, 2.73, 1.82], [0.4, 8.27, 2.03], [5.75, 5.8, 8.24], [9.97, 9.97, 10.15], [2.95, 7.88, 10.75], [3.65, 2.81, 8.53], [5.61, 9.66, 3.57]], "Zr": [[7.52, 8.87, 7.73], [1.4, 6.38, 4.57], [0.76, 4.62, 9.97], [7.71, 5.04, 4.18], [9.8, 0.7, 2.46], [8.28, 3.17, 7.39], [2.09, 10.57, 8.79], [5.84, 6.51, 1.1], [2.11, 6.74, 7.8], [2.26, 9.56, 5.14], [4.6, 0.46, 0.34], [9.57, 6.01, 7.14], [9.49, 8.68, 4.97], [2.16, 2.46, 4.13], [7.73, 0.56, 5.19], [3.56, 3.62, 1.17]]}}, "density": {"method": "The volume that VASP's r²SCAN+rVV10 gave after the learned potential's quench.", "known_error": "It was 4% from the measured density (root mean square) in 45 oxide glasses and dense films.", "g_per_cm3": 5.85}, "thermal_conductivity": {"method": "Calculated by the harmonic theory of Allen and Feldman, in r²SCAN+rVV10 without spin, by our plane-wave PAW DFT code. That relaxed the cell's atoms again at its volume, to 0.003 eV/Å, and found its force constants by perturbation theory, at 500 eV and Γ. They were interpolated to 4×4×4 wavevectors, with the long-ranged forces of the Born charges. A mode's diffusivity sums its couplings to the others by the heat flux, and we gave that sum's delta function a Gaussian's standard deviation of 1.1 meV, which is four spacings of the lower half of the modes. The modes have Bose–Einstein statistics, and the structure is frozen at every temperature. Anharmonicity, the long free paths of sound waves, any electrons' heat and a film's interfaces are left out.", "known_error": "It usually reads low, and it failed its check on films. For about 55 bulk oxide glasses at room temperature, it gave a median 0.8 of the measured value, and 0.65 to 1.1 for eight in ten. About a quarter of those were measured as diffusivities, which we multiplied by our own heat capacities. For 19 oxide and nitride films the median was 0.8 too, but that range was 0.5 to 1.6, and it predicted the changes between one laboratory's films no better than assuming none. In–Zn and In–Ga–Zn oxides read 0.45 to 0.75, and no oxide of Hf or Zr could be checked. Other temperatures are nearly unchecked, and the cold values can be much lower still, as Si₃N₄'s was at 100 K.", "at_300_k_w_per_m_k": 0.867, "along_x_y_and_z_at_300_k_w_per_m_k": [0.826, 0.869, 0.905], "by_temperature_w_per_m_k": {"100 K": 0.414, "150 K": 0.584, "200 K": 0.709, "250 K": 0.8, "300 K": 0.867, "400 K": 0.953, "500 K": 1.0, "600 K": 1.03}}, "dielectric_response": {"method": "Perturbation theory in r²SCAN+rVV10 by our DFT code, on a shifted 2×2×2 mesh, with the ions' part from the harmonic modes at Γ. One soft mode can dominate that part in a cell.", "known_error": "These weren't themselves checked against measurements. In 356 oxide cells both constants were a median 2% above those of a method in VASP, whose static constant erred by about 25% against measured oxides. That one was 1.6 to 1.8 times too high for five of nine films with much La or Zr, and only 0.4 to 0.6 of the four highest measured constants, those of Nb₂O₅, SrTa₂O₆, LaLuO₃ and a bismuth borate.", "electronic_dielectric_constant": 4.21, "static_dielectric_constant": 19.8, "mean_born_charges_e": {"Al": 3.04, "O": -2.41, "Si": 3.71, "Ta": 5.92, "Zr": 5.26}}, "run_times": ["r²SCAN+rVV10 relaxation, perturbation theory with a field and Allen–Feldman sums in our DFT code (104 atoms): 675 s on 16 vCPUs (AMD EPYC)."]}